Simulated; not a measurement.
{"formula": "KAuSe", "space_group": "Cmcm", "property": "point defect", "of": {"defect": "Tb on Au's site"}, "method": {"name": "r²SCAN+rVV10 supercell at one k-point, searched from several starting structures in PBEsol, corrected for its size, and set against HSE06's band edges, with the 4f electrons of Tb held in the core, as many as Tb³⁺ has", "program": "VASP 6.6.1, with our DFT code for the band edges and the permittivity, and pydefect 0.10.1 for the correction", "known_error": "This sort of defect wasn't checked systematically, but donors' levels deeper than 0.1 eV were 0.4 eV from measured ones on average, and anion vacancies' 0.6 eV; any level at which the 4f shell of Tb gains or loses an electron is missing, and so is any charge that needs one; formation energies were 0.5 eV off for Schottky and Frenkel pairs, nearly all in halides, and a like calculation of neutral oxygen vacancies was 0.8 eV off."}, "notes": ["Charges from +2 to −2 were calculated, in a supercell of 48 atoms whose images lie 12.3 Å apart. There, at one mean-value k-point, away from Γ, VASP relaxed 16 defect structures with PBEsol, and then, with r²SCAN+rVV10, the best at each charge that the defect held. A relaxation stops, often at its first step in the second functional, once it is predicted to gain under 4 meV more in the first or 8 meV in the second, and that gain is counted. One that runs out of steps may have up to 50 meV left. The size correction (after Kumagai and Oba) uses a static permittivity of 5.5 to 10.7 by axis.", "Only the nearest neighbours are listed, so longer bonds may be left out.", "The remaining notes are on the crystal's structure and ground state.", "The gap in r²SCAN+rVV10 is typically 20 to 30% too narrow, by our tests.", "With spin–orbit coupling a gap in r²SCAN+rVV10 is usually too narrow, so it needn't be nearer the real one than the gap without."], "caution": "Some of these results are doubtful; see the notes after them.", "values": {"stable_charges": null, "transition_levels": null, "formation_energy_with_fermi_level_at_valence_band_top_eV": null, "formation_energy_with_fermi_level_in_mid_gap_eV": null}, "structure": {"cell": {"a": 6.413, "b": 8.099, "c": 6.593}, "sites": [["K", "4c", 0, 0.3641, 0.25], ["Au", "4a", 0, 0, 0], ["Se", "4c", 0, 0.7785, 0.25]], "relaxed_in": "r²SCAN+rVV10", "starting_structure": "a measured one from the Crystallography Open Database"}, "ground_state": {"method": "r²SCAN+rVV10", "program": "our DFT code", "energy_above_hull_meV_per_atom": 0, "magnetic_order": "none"}, "notes_on_the_results": {"notes": ["The band edges are HSE06's, by our DFT code, 2.7 eV apart. Aligned by the mean electrostatic potential, HSE06's valence-band top lies 0.38 eV below r²SCAN+rVV10's, and its conduction-band bottom 0.18 eV above r²SCAN+rVV10's, whose gap is 2.18 eV with the supercell's settings. These values leave out spin–orbit coupling, which narrows the ground state's gap by 0.12 eV. Unless it is said below, a deep level stays put while those edges move, so its depth changes by that edge's shift.", "The defect's levels aren't settled, since at a charge of +2, +1, 0, −1 and −2 the whole cell rearranged. Started from the same rearrangement, the perfect supercell gains nothing that matters in PBEsol, so the rearrangement is the defect's own, and reaches too far for this cell.", "The study goes on without counting those runs of the defect, so none of the numbers below is settled. That leaves no calculated state at a charge of +2, +1, −1 and −2, though one there may be stable. It may lie far lower, so any formation energy below may be far too high, and any charge beyond those that were calculated is a guess. The states that are counted give no level in the gap.", "At a charge of 0, it has 2 Se at 2.69 Å and 2 Au at 3.06 Å, where Au had 2 Se at 2.44 Å.", "Formation energy, not settled: 5.74 eV with the Fermi level in mid-gap (5.74 eV at the valence-band top and 5.74 eV at the conduction-band bottom), under the conditions of growth that favour the defect most, with chemical potentials, counted from the elements at 0 K, of −5.17 eV for Tb and 0.00 eV for Au, in equilibrium with elemental Au, solid K₃AuSe₂ from the Materials Project and solid KTbSe₂ (structure by analogy).", "At a charge of +2, +1, 0, −1 and −2 at least one starting structure didn't settle, or rearranged the whole cell, and is left out. The 4f electrons of Tb are held in the core, so any band edge, level or trapping that they would bring is left out.", "These further numbers aren't settled. States at a charge of +2, +1, 0, −1 and −2 aren't counted, since the whole cell rearranged. If they are counted, then by r²SCAN+rVV10's own states, at +2, +1, 0, −1 and −2, (+2/0) lies 1.14 eV above the valence-band top, (0/−2) lies 0.46 eV below the conduction-band bottom, the uncounted state at a charge of +1 misses being stable by 0.30 eV and the uncounted state at a charge of −1 misses being stable by 0.30 eV. The formation energy in mid-gap is then 4.14 eV, under the conditions of growth that favour the defect most."]}, "run_times": {"this_property": ["Our DFT code, r²SCAN single point, 2 runs (6 atoms): 7 s (60 k-points) and 9 s (216 k-points) on 4 vCPUs (AMD EPYC).", "Our DFT code, r²SCAN single point with band energies, 3 runs (6 atoms, 60 k-points): from 7 s (bands at 16 k-points) to 11 s (bands at 76 k-points) on 4 vCPUs (AMD EPYC), summing to 26 s.", "Our DFT code, HSE06 single point with band energies (6 atoms, 64 k-points, bands at 3 k-points): 45 s on 16 vCPUs (AMD EPYC).", "Our DFT code, r²SCAN single point with band energies (6 atoms, 180 k-points, bands at 4 k-points): 11 s on 4 vCPUs (AMD EPYC).", "Our DFT code, r²SCAN DFPT Γ-point phonons, permittivity and Born charges with their ground state (6 atoms, 108 k-points, further k-points of its own for the field's response): 31 s on 16 vCPUs (AMD EPYC).", "pydefect, finite-size charge corrections, 15 runs: 2 to 4 s each on 4 vCPUs, summing to 38 s.", "Its runs, timed or not, include those on the perfect crystal, and any on an element, but not those behind its hull of competing phases."]}}